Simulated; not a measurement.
{"title": "an adsorbed MoF taking F from the terrace, and leaving as MoF₂, on Mo(110) with 4 F on the cell's terrace", "sort": "a metal adatom's uptake of a ligand, and its desorption", "process": "chemical etching, by neutral molecules or atoms in a vacuum, with no ions, light or solvent", "equation": "*MoF + *F → MoF₂(g)", "notation": "A star marks an atom or group that is bound to the metal, and (g) one molecule in the gas. The adatom is written with every ligand that touches it, whether or not that also touches the terrace.", "surface": "Mo(110), with one Mo adatom as *MoF, and 4 further F on the terrace in each cell (3.6 per nm²). A learned potential relaxed 240 arrangements, and DFT 3 of the lowest that have just those ligands on the adatom, a further F near it and a whole terrace. The lowest that kept those ligands and the terrace in DFT began the search for paths. But the energies count from a form that r²SCAN+rVV10 puts about 0.08 eV lower. It came from a later check, which compared the minima that DFT had already met with any new ones that a learned potential proposed and DFT relaxed, with the further F at any distance. Another may be lower still.", "series": [{"series": "A metal's adatom takes a ligand from the terrace and desorbs (the element that it takes: F; the atoms of that element that it already has: 1; its other ligands, which are O atoms: 0; the atoms of that element on the cell's terrace: 4)", "what_changes": "the metal and its face", "here": "Mo on Mo(110)"}, {"series": "A metal's adatom takes a ligand from the terrace and desorbs (the metal and its face: Mo on Mo(110); the atoms of that element that it already has: 1; its other ligands, which are O atoms: 0; the atoms of that element on the cell's terrace: 4)", "what_changes": "the element that it takes", "here": "F"}, {"series": "A metal's adatom takes a ligand from the terrace and desorbs (the metal and its face: Mo on Mo(110); the element that it takes: F; its other ligands, which are O atoms: 0; the atoms of that element on the cell's terrace: 4)", "what_changes": "the atoms of that element that it already has", "here": 1}, {"series": "A metal's adatom takes a ligand from the terrace and desorbs (the metal and its face: Mo on Mo(110); the element that it takes: F; the atoms of that element that it already has: 1; the atoms of that element on the cell's terrace: 4)", "what_changes": "its other ligands, which are O atoms", "here": 0}, {"series": "A metal's adatom takes a ligand from the terrace and desorbs (the metal and its face: Mo on Mo(110); the element that it takes: F; the atoms of that element that it already has: 1; its other ligands, which are O atoms: 0)", "what_changes": "the atoms of that element on the cell's terrace", "here": 4}], "method": {"slab": "The slab was cut from the bulk crystal, with 4 atomic layers. The lowest 2 are held at the bulk's places. For this record DFT relaxed all but the 32 held atoms of the slab's 70 (Mo₆₅F₅), in a periodic cell of 10.89 by 10.89 Å at 109° (1.12 nm²) that is 22.5 Å high.", "dft": "Plane-wave PAW DFT, with a cutoff of 570 eV (around which the plane waves fade out), a 3×3 mesh of k-points centred on Γ, Gaussian smearing of 0.2 eV and a dipole correction. Each gas is one molecule in a box, at the same cutoff. Structures were converged on r²SCAN+rVV10's own forces, to 0.03 eV/Å unless a doubt says otherwise, by our optimiser, in which a learned potential only chooses the next point. Each energy is then a single point with a search for lower electronic states, magnetic ones included. The values in rev-vdW-DF2 and RPBE are such single points on r²SCAN+rVV10's structures, and not those methods' own minima or saddles. RPBE has no dispersion term, so can put a state that dispersion binds, as it does a large adsorbed molecule, far too high.", "search": "Paths were searched with the potential PET-MAD (PET-MAD-S 1.6, learned from r²SCAN without spin), with D3(BJ) added. From 2 choices of reacting atoms it relaxed 402 poses with the bonds half made, tried to climb from 33 of them to saddles, and drove the bonds from 40 other starts, and found 45 paths, repeats included. The choices were of these sorts: with F pulled along the terrace; with F pulled off the terrace. 5 of the lowest paths were then tried in DFT. The record gives the lowest, preferring those without side reactions. Each saddle has a negative curvature in DFT, and was followed down on both sides. A lower path, or another reaction altogether, may exist. Beside those counts, a second search from 58 new starts, with another learned potential, offered DFT two further paths. The path leaves out a move of over 1 Å on the terrace. So a learned potential tried 265 hops, turns and uptakes, in search of a whole route, with any minima that the terrace's symmetry or an exchange of like atoms relates taken as one. DFT sized 2 routes, by a few steps of relaxation at new minima, and across the proposed modes of new saddles.", "zero_point_terms": "They are harmonic, from the vibrations of 9 atoms at and around the reacting bonds, with all the others held.", "warnings": "The optimiser's points go through the program's interface for dynamics, which can warn of a trajectory's energy whenever the search jumps to an unrelated structure. A real change of electronic state at a given structure shows against its single point, and is then listed as a doubt."}, "known_errors": ["This sort of step hasn't been checked against measurements. In a related check of 14 measured bonds of H, O, Cl and I atoms to metals, r²SCAN+rVV10 overbound by a mean 12% (28% in the four with a halogen), where RPBE erred by 5%.", "In 25 such steps whose site and path were searched again, from other seeds and harder, the barrier moved by a mean 0.09 eV (16%). It fell by 0.1 to 0.2 eV in four, and rose by 0.1 to 0.5 eV in six. ", "Energies are electronic ones, extrapolated to no smearing, with no zero-point, thermal or entropy terms and no spin–orbit coupling. They hold for this slab and coverage, and the slab's size wasn't varied for this case.", "The adatom stands for one that a step edge, an ion or earlier etching has supplied, and the cost of making it isn't included. Real metals often etch through a thicker reacted layer, or as dimers and trimers, which weren't calculated."], "doubts": ["The leaving molecule has an open shell, for which semilocal DFT without spin–orbit coupling is less sure. That bears only on the energies to the gas."], "reacting_bonds": {"mechanism_searched": "The adatom binds one more F, which may also stay bound to the terrace. The path ends at the adsorbed MoF₂, if that has a minimum, and the desorption is then given only as an energy.", "bonds_to_form": ["Mo65–F67"], "bonds_free_to_break_or_stay": ["Mo52–F67", "Mo53–F67", "Mo56–F67"]}, "outcome": "One saddle was found on the path. The step's largest rise is from the surface before the step to the products apart. The barrier counts from before a move of 2.2 Å to the path's start, whose own saddle wasn't located. At the path's end the new ligand is on 1 terrace atom.", "values": [{"quantity": "barrier", "definition": "The energy of the saddle less that of the surface before the step. The path itself starts 0.52 eV above the latter, and no saddle between those two was converged.", "eV": {"r²SCAN+rVV10": 0.85, "rev-vdW-DF2": 0.78, "RPBE": 0.92}, "agreement": "The slab's 2 methods with dispersion span 0.07 eV, or 8% of r²SCAN+rVV10's value.", "zero_point_term_to_add_eV": {"r²SCAN+rVV10": -0.01}}, {"quantity": "reverse barrier", "definition": "The energy of the saddle less that of the path's end.", "eV": {"r²SCAN+rVV10": 0.54, "rev-vdW-DF2": 0.54, "RPBE": 0.56}, "agreement": "The slab's 2 methods with dispersion span 0.00 eV, or 0% of r²SCAN+rVV10's value.", "zero_point_term_to_add_eV": {"r²SCAN+rVV10": -0.02}}, {"quantity": "largest rise", "definition": "Each method's own largest rise from one state to a later one, between the reactants and the products, among the states that it calculated. In r²SCAN+rVV10 it's from the surface before the step to the products apart.", "eV": {"r²SCAN+rVV10": 5.15, "rev-vdW-DF2": 5.35, "RPBE": 4.2}, "agreement": "The slab's 2 methods with dispersion span 0.20 eV, or 4% of r²SCAN+rVV10's value.", "zero_point_term_to_add_eV": {"r²SCAN+rVV10": -0.05}}, {"quantity": "reaction energy", "definition": "The energy of the products apart less that of the surface before the step. It's negative where the step releases energy. The surface after is the lowest of 3 relaxed forms.", "eV": {"r²SCAN+rVV10": 5.15, "rev-vdW-DF2": 5.35, "RPBE": 4.2}, "agreement": "The slab's 2 methods with dispersion agree on the sign, and span 0.20 eV, or 4% of r²SCAN+rVV10's value. RPBE, without dispersion, has the same sign as r²SCAN+rVV10.", "zero_point_term_to_add_eV": {"r²SCAN+rVV10": -0.05}}, {"quantity": "reaction energy before anything leaves", "definition": "The energy of the path's end less that of the surface before the step. The path's end may not be the adsorbed product's lowest form.", "eV": {"r²SCAN+rVV10": 0.31, "rev-vdW-DF2": 0.24, "RPBE": 0.36}, "agreement": "The slab's 2 methods with dispersion agree on the sign, and span 0.07 eV, or 23% of r²SCAN+rVV10's value. RPBE, without dispersion, has the same sign as r²SCAN+rVV10.", "zero_point_term_to_add_eV": {"r²SCAN+rVV10": 0.0}}, {"quantity": "desorption energy of what leaves", "definition": "The energy of the products apart less that of the path's end. It includes the surface's relaxation afterwards, and no barrier to it was searched for. The path's end may not be the adsorbed product's lowest form.", "eV": {"r²SCAN+rVV10": 4.84, "rev-vdW-DF2": 5.11, "RPBE": 3.84}, "agreement": "The slab's 2 methods with dispersion agree on the sign, and span 0.27 eV, or 6% of r²SCAN+rVV10's value. RPBE, without dispersion, has the same sign as r²SCAN+rVV10.", "zero_point_term_to_add_eV": {"r²SCAN+rVV10": -0.05}}, {"quantity": "reaction energy to the lowest adsorbed product found", "definition": "The energy of the lowest adsorbed product found, less that of the surface before the step. It came from a later check, which compared the minima that DFT had already met with any new ones that a learned potential proposed and DFT relaxed. No path to it is given. In it the adatom is on 4 terrace atoms, and has F at 2.00 Å (on 1 terrace atom) and F at 2.00 Å (on 1 terrace atom).", "eV": {"r²SCAN+rVV10": -0.17, "rev-vdW-DF2": -0.23, "RPBE": -0.11}, "agreement": "The slab's 2 methods with dispersion agree on the sign, and span 0.06 eV, or 35% of r²SCAN+rVV10's value. RPBE, without dispersion, has the same sign as r²SCAN+rVV10."}, {"quantity": "desorption energy from the lowest adsorbed product found", "definition": "The energy of the products apart less that of this adsorbed product. No barrier to it was searched for.", "eV": {"r²SCAN+rVV10": 5.32, "rev-vdW-DF2": 5.58, "RPBE": 4.31}, "agreement": "The slab's 2 methods with dispersion agree on the sign, and span 0.26 eV, or 5% of r²SCAN+rVV10's value. RPBE, without dispersion, has the same sign as r²SCAN+rVV10."}], "rate_constants": {"about": "log₁₀ of rates in s⁻¹ over one saddle at one site, by harmonic transition-state theory. Each takes its method's energies, and r²SCAN+rVV10's quantum vibrations of the atoms that the zero-point terms cover, with those under 50 cm⁻¹ raised to that. The spread is that of the methods with dispersion. It isn't the whole error, since tunnelling, other paths, anharmonic motion and the other atoms' entropy are left out. None is given where a barrier is too low for the theory, or from a molecule that the method binds by under 3kT. They haven't been checked against measurements, and aren't rates of growth or etching.", "tables": [{"of": "From the surface before the step over the saddle. The products lie above this saddle, so the whole step can be far slower.", "rates": [{"celsius": 25, "log10_per_second": {"r²SCAN+rVV10": -2.0, "rev-vdW-DF2": -0.7, "RPBE": -3.1}, "spread_in_decades": 1.3}, {"celsius": 250, "log10_per_second": {"r²SCAN+rVV10": 4.1, "rev-vdW-DF2": 4.9, "RPBE": 3.5}, "spread_in_decades": 0.8}, {"celsius": 600, "log10_per_second": {"r²SCAN+rVV10": 7.4, "rev-vdW-DF2": 7.8, "RPBE": 7.0}, "spread_in_decades": 0.4}]}, {"of": "Backwards from the path's end over the saddle.", "rates": [{"celsius": 25, "log10_per_second": {"r²SCAN+rVV10": 3.8, "rev-vdW-DF2": 3.8, "RPBE": 3.5}, "spread_in_decades": 0.0}, {"celsius": 250, "log10_per_second": {"r²SCAN+rVV10": 7.7, "rev-vdW-DF2": 7.7, "RPBE": 7.5}, "spread_in_decades": 0.0}, {"celsius": 600, "log10_per_second": {"r²SCAN+rVV10": 9.7, "rev-vdW-DF2": 9.7, "RPBE": 9.6}, "spread_in_decades": 0.0}]}]}, "notes": ["In the surface after the step the other adsorbed F atoms are in the lowest arrangement that was relaxed for this record, so the energies to the gas include their rearranging."], "states": {"about": "All of these are r²SCAN+rVV10's, unless a key names another method. An atom's number is its place in the cell, and a bonded neighbour is any atom within about 1.3 times the sum of the covalent radii, which at a saddle can be a mere contact. Energies count from the surface before the step, with any arriving gas far away. An imaginary wavenumber is from DFT's curvature along a direction that the optimiser's model gave, so its size is a lower limit. Atoms' moments are Hirshfeld's. Where a molecule has no bound empty level, its LUMO is a state of its box. A d band's centre is taken from 10 eV below the Fermi level to 5 eV above. The dipole is the whole cell's, and is positive where its positive end is on top.", "in_order": [{"state": "the surface before the step", "is": "a minimum", "energy_eV": 0.0, "lengths_Å": {"Mo65–F67": 4.71, "Mo52–F67": 3.73, "Mo53–F67": 2.12, "Mo56–F67": 2.24}, "bonded_neighbours_Å": {"Mo52": "11 Mo at 2.68 to 3.21", "Mo53": "F67 2.12, 10 Mo at 2.53 to 3.21", "Mo56": "F67 2.24, 10 Mo at 2.58 to 3.18", "Mo65": "F66 1.89, Mo49 2.47, Mo64 2.47, Mo52 2.72, Mo61 2.82", "F67": "Mo53 2.12, Mo56 2.24, Mo57 2.36"}, "bader_charges_e": {"Mo52": 0.04, "Mo53": 0.21, "Mo56": 0.18, "Mo65": 0.54, "F67": -0.74}, "work_function_eV": 5.35, "d_band_centres_from_the_fermi_level_eV": {"Mo52": -0.28, "Mo53": -0.32, "Mo56": -0.45, "Mo65": 0.16}, "dipole_e_Å": -0.33}, {"state": "the path's start", "is": "a minimum", "energy_eV": 0.52, "lengths_Å": {"Mo65–F67": 4.26, "Mo52–F67": 3.78, "Mo53–F67": 2.13, "Mo56–F67": 2.28}, "other_bonds_since_the_reactants": "Mo64–F66 formed"}, {"state": "the saddle", "is": "a saddle", "energy_eV": 0.85, "lengths_Å": {"Mo65–F67": 2.97, "Mo52–F67": 3.19, "Mo53–F67": 2.15, "Mo56–F67": 2.19}, "angles_deg": {"Mo52–F67–Mo65": 45, "Mo53–F67–Mo65": 82, "Mo56–F67–Mo65": 101}, "imaginary_wavenumber_per_cm": 121, "bonded_neighbours_Å": {"Mo52": "11 Mo at 2.36 to 3.20", "Mo53": "F67 2.15, 11 Mo at 2.57 to 3.42", "Mo56": "F67 2.19, 10 Mo at 2.57 to 3.20", "Mo65": "F66 2.02, Mo52 2.36, Mo49 2.39, Mo64 2.81, Mo53 3.42", "F67": "Mo53 2.15, Mo56 2.19"}, "bader_charges_e": {"Mo52": 0.02, "Mo53": 0.24, "Mo56": 0.26, "Mo65": 0.45, "F67": -0.76}, "work_function_eV": 4.52, "dipole_e_Å": 0.18, "other_bonds_since_the_reactants": "Mo64–F66 formed, and Mo57–F67 and Mo61–Mo65 parted"}, {"state": "the path's end", "is": "a minimum", "energy_eV": 0.31, "lengths_Å": {"Mo65–F67": 2.03, "Mo52–F67": 3.47, "Mo53–F67": 2.21, "Mo56–F67": 3.47}, "bonded_neighbours_Å": {"Mo52": "11 Mo at 2.40 to 3.13", "Mo53": "F67 2.21, 11 Mo at 2.61 to 3.22", "Mo56": "10 Mo at 2.58 to 3.15", "Mo65": "F66 2.02, F67 2.03, Mo49 2.39, Mo52 2.40, Mo64 3.07, Mo53 3.07", "F67": "Mo65 2.03, Mo53 2.21"}, "bader_charges_e": {"Mo52": -0.02, "Mo53": 0.28, "Mo56": 0.03, "Mo65": 0.7, "F67": -0.74}, "work_function_eV": 4.65, "dipole_e_Å": 0.1, "other_bonds_since_the_reactants": "Mo53–Mo65 and Mo64–F66 formed, and Mo57–F67, Mo61–Mo65 and Mo64–Mo65 parted"}, {"state": "the surface after the step", "is": "a minimum", "bonded_neighbours_Å": {"Mo52": "10 Mo at 2.66 to 3.14", "Mo53": "10 Mo at 2.59 to 3.15", "Mo56": "10 Mo at 2.64 to 3.14"}, "bader_charges_e": {"Mo52": -0.07, "Mo53": -0.06, "Mo56": -0.02}, "work_function_eV": 4.74, "dipole_e_Å": 0.06}, {"state": "the leaving gas", "is": "a molecule of MoF₂", "lengths_Å": {"Mo65–F67": 1.87}, "bonded_neighbours_Å": {"Mo65": "F67 1.87, F66 1.87", "F67": "Mo65 1.87"}, "bader_charges_e": {"Mo65": 1.32, "F67": -0.66}, "moments_muB": {"molecule": 4.0, "Mo65": 3.8}, "homo_lumo_gap_eV": {"r²SCAN+rVV10": 1.69}}]}, "structures": {"about": "Positions in Å of the reacting groups and the atoms that hold them, with the vacuum along +z. The minima and saddles are r²SCAN+rVV10's. The slab is periodic in its plane, so two bonded atoms may be printed a cell apart.", "the path's start": "Mo49 3.64 5.17 12.55; Mo52 4.57 2.50 12.63; Mo53 6.23 5.19 12.65; Mo56 7.24 2.55 12.65; Mo57 9.22 5.04 12.66; Mo61 0.96 5.10 12.60; Mo64 1.82 2.58 12.70; Mo65 3.38 3.64 14.41; F66 1.67 2.60 14.88; F67 7.57 4.32 14.06", "the saddle": "Mo49 3.61 5.16 12.60; Mo52 4.55 2.44 12.54; Mo53 6.25 5.15 12.65; Mo56 7.24 2.58 12.69; Mo57 9.20 5.11 12.60; Mo61 0.97 5.14 12.59; Mo64 1.80 2.62 12.69; Mo65 3.77 3.63 14.43; F66 2.00 2.75 14.87; F67 6.73 3.92 14.35", "the path's end": "Mo49 3.56 5.21 12.56; Mo52 4.59 2.48 12.56; Mo53 6.26 5.12 12.74; Mo56 7.24 2.53 12.57; Mo57 9.11 5.07 12.63; Mo61 0.94 5.14 12.58; Mo64 1.85 2.63 12.72; Mo65 4.07 3.84 14.46; F66 2.30 2.94 14.88; F67 5.85 4.73 14.87"}, "run_times": ["search for an adatom's site with the learned potential PET-MAD and D3(BJ), 2 runs (70 atoms): 637 to 676 s each on 16 vCPUs (AMD EPYC).", "r²SCAN+rVV10 relaxation, with the learned potential PET-MAD choosing the steps, 12 runs (67 to 70 atoms): 163 to 817 s each on 16 vCPUs (AMD EPYC, AMD EPYC 9755, Intel Xeon).", "r²SCAN+rVV10 single point, with a search for lower electronic states, 15 runs (67 to 70 atoms): 700 to 5,591 s each on 16 vCPUs (AMD EPYC, AMD EPYC 9755, Intel Xeon).", "r²SCAN+rVV10 relaxations of a molecule in the DFT code, from several shapes and spins (3 atoms): 1,550 s on 8 vCPUs (AMD EPYC).", "starts for a second search with the learned potential PET-MAD and D3(BJ), 2 runs (70 atoms): 178 to 195 s each on 8 vCPUs (Intel Xeon).", "searches for saddles and their ends with a learned potential, and not DFT, 7 runs (70 atoms): 28 to 67 s each on one shared H100.", "single points on a second search's paths with the learned potential PET-MAD and D3(BJ), 2 runs (70 atoms): 37 s each on 4 vCPUs (AMD EPYC, Intel Xeon).", "search for the step's paths with the learned potential PET-MAD and D3(BJ), 2 runs (70 atoms): 521 to 938 s each on 16 vCPUs (AMD EPYC).", "r²SCAN+rVV10 search for saddles and their ends in the DFT code, with the learned potential PET-MAD choosing the steps (70 atoms): 14,831 s on 16 vCPUs (AMD EPYC).", "relaxations with the learned potential PET-MAD and D3(BJ) (67 atoms): 397 s on 8 vCPUs (AMD EPYC).", "r²SCAN+rVV10 relaxation of a molecule in the DFT code, with the learned potential PET-MAD choosing the steps, 3 runs (3 atoms): 387 to 485 s each on 8 vCPUs (Intel Xeon).", "r²SCAN+rVV10 single point of a molecule in the DFT code, with a search for lower electronic states, 2 runs (3 atoms): 142 to 156 s each on 8 vCPUs (Intel Xeon).", "rev-vdW-DF2 single point of a molecule in the DFT code, with a search for lower electronic states (3 atoms): 96 s on 8 vCPUs (Intel Xeon).", "RPBE single point of a molecule in the DFT code, with a search for lower electronic states (3 atoms): 68 s on 8 vCPUs (Intel Xeon).", "rev-vdW-DF2 single point, with a search for lower electronic states, 2 runs (70 atoms): 615 to 698 s each on 16 vCPUs (AMD EPYC 9755).", "RPBE single point, with a search for lower electronic states, 2 runs (70 atoms): 576 to 782 s each on 16 vCPUs (AMD EPYC 9755).", "rev-vdW-DF2 single points on 3 structures in the DFT code, with a search for lower electronic states (70 atoms): 8,789 s on 16 vCPUs (Intel Xeon).", "RPBE single points on 3 structures in the DFT code, with a search for lower electronic states (70 atoms): 2,134 s on 16 vCPUs (AMD EPYC).", "r²SCAN+rVV10 force constants by finite differences in the DFT code, 4 runs (67 to 70 atoms): 1,293 to 4,015 s each on 16 vCPUs (AMD EPYC, AMD EPYC 9755, Intel Xeon).", "r²SCAN+rVV10 force constants by finite differences in the DFT code (3 atoms): 492 s on 8 vCPUs (Intel Xeon).", "relaxations with a learned potential, and not DFT (70 atoms): 1 s on one shared H100.", "r²SCAN+rVV10 rough relaxation of a proposed saddle across its mode in the DFT code, with the learned potential PET-MAD choosing the steps, 2 runs (70 atoms): 296 to 302 s each on 16 vCPUs (AMD EPYC 9755)."]}